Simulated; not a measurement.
{"formula": "K4CdV5O15Cl", "space_group": "P4", "property": "elastic stiffness", "method": {"name": "r²SCAN, from the stresses under strains of about 1% with the atoms relaxed, at 0 K", "program": "dft", "known_error": "In our tests of r²SCAN on semiconductors and insulators without moments, the bulk modulus was typically 6% from the measured one (167 crystals), and the shear modulus 4%, mostly too high (57)."}, "notes": ["The constants are the independent ones, in Voigt's notation, with x along a and y in the plane of a and b.", "The first three moduli are a polycrystal's, as Hill's means of Reuss's and Voigt's bounds, and they give the sound speeds and the Debye temperature. The hydrostatic bulk modulus is a single crystal's, in the limit of zero pressure. The minimum conductivity is Cahill's estimate of what vibrations alone would carry in the same solid fully disordered, at high temperature, and isn't the crystal's.", "An elastically stable crystal can still have unstable vibrations.", "The remaining notes are on the crystal's structure and ground state.", "In our tests on thirteen oxides of pentavalent V, the gap in r²SCAN was from 13% narrower than the measured one to 30% wider, and more often wider."], "caution": "Some of these results are doubtful; see the notes after them.", "structure": {"cell": {"a": 9.086, "c": 5.341}, "sites": [["K", "4d", 0.1647, 0.3258, 0], ["Cd", "1a", 0, 0, 0.4142], ["V", "1b", 0.5, 0.5, 0.4506], ["V", "4d", 0.1441, 0.6158, 0.4774], ["O", "1b", 0.5, 0.5, 0.7472], ["O", "2c", 0, 0.5, 0.3564], ["O", "4d", 0.1239, 0.7879, 0.3736], ["O", "4d", 0.1435, 0.6124, 0.7836], ["O", "4d", 0.3074, 0.543, 0.3558], ["Cl", "1a", 0, 0, 0.899]], "relaxed_in": "r²SCAN", "starting_structure": "a measured one from the Crystallography Open Database"}, "values": {"bulk_modulus_GPa": 38.4, "shear_modulus_GPa": 19.6, "young_modulus_GPa": 50.3, "poisson_ratio": 0.28, "elastically_stable": true, "elastic_constants_GPa": {"C11": 99.4, "C12": 42.9, "C13": 19.4, "C33": 37.0, "C44": 13.4, "C66": 28.7, "C16": 2.5}, "density_g_per_cm3": 3.01, "hydrostatic_bulk_modulus_GPa": 32.5, "bulk_modulus_bounds_GPa": [32.5, 44.4], "shear_modulus_bounds_GPa": [17.9, 21.4], "universal_anisotropy_index": 1.3, "bulk_over_shear_modulus": 1.96, "young_moduli_along_x_y_z_GPa": [76.8, 76.8, 31.7], "linear_compressibilities_along_x_y_z_per_TPa": [3.9, 3.9, 22.9], "longitudinal_sound_speed_km_per_s": 4.63, "transverse_sound_speed_km_per_s": 2.55, "mean_sound_speed_km_per_s": 2.85, "debye_temperature_K": 330, "minimum_lattice_thermal_conductivity_W_per_m_K": 0.82}, "ground_state": {"method": "r²SCAN", "program": "dft", "energy_above_hull_meV_per_atom": 0, "magnetic_order": "none"}, "notes_on_the_results": {"notes": ["The crystal is so anisotropic that its polycrystal's bulk modulus, and what follows from that, is only a rough guide."]}, "run_times": {"this_property": ["r²SCAN relaxation in a fixed cell for the elastic constants, 5 runs (26 atoms, 54 k-points): from 22 s (4 steps) to 82 s (8 steps) on 16 vCPUs (AMD EPYC), summing to 4.5 min."]}}